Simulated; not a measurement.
{"formula": "VMo2Cr", "space_group": "P4/mmm", "property": "Bader charges", "method": {"name": "r²SCAN, with Bader's analysis of the density", "program": "our DFT code", "known_error": "In our tests on over 100 crystals, our DFT code's and VASP's mean charges of an element differed by 0.01 e in the median, and by about 0.3 e at most, in perchlorates, where our DFT code's match a calculation with all the electrons."}, "notes": ["A Bader charge is not an oxidation state: in a salt it's usually smaller, and in an alloy it also counts how the atoms share the space.", "Our own script averages the atoms' charges, and gives any maximum of the density on a bond between two like atoms of a non-metal or metalloid to those atoms.", "Electrons between the atoms, as in an electride, count as an atom's unless the density has a maximum there.", "The remaining notes are on the crystal's structure and ground state.", "r²SCAN puts the magnetic metals Cr, Fe and Co too low in energy beside many of their compounds, so one that has been made can seem unstable, most of all where that element is among its competing phases."], "structure": {"cell": {"a": 4.284, "c": 3.03}, "sites": [["V", "1a", 0, 0, 0], ["Mo", "2e", 0, 0.5, 0.5], ["Cr", "1c", 0.5, 0.5, 0]], "relaxed_in": "r²SCAN", "starting_structure": "a calculated one from the Alexandria database"}, "values": {"mean_charges_e": {"V": 0.68, "Mo": -0.4, "Cr": 0.12}, "mean_basin_volumes_Å3": {"V": 10.3, "Mo": 16.8, "Cr": 11.8}}, "ground_state": {"method": "r²SCAN", "program": "our DFT code", "energy_above_hull_meV_per_atom": 107, "magnetic_order": "none"}, "run_times": {"this_property": ["Our DFT code, r²SCAN single point with Bader charges (4 atoms, 3,630 k-points): 29 s on 4 vCPUs (AMD EPYC)."]}}